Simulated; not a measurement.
{"formula": "MgZrZnIn", "space_group": "Pmmm", "property": "surface energy and work function", "of": {"face": "(0 0 1)", "terminations": ["MgZn, with ZrIn at 2.17 Å beneath it as cut", "ZrIn, with MgZn at 2.17 Å beneath it as cut"]}, "method": {"name": "r²SCAN on a slab", "program": "dft", "known_error": "In our r²SCAN tests, work functions were 0.2 eV too low on average and up to 0.7 (37 faces of 16 crystals), and five elements' mean surface energies within 21% of measurement; compounds' are untested."}, "notes": ["The surface stress is rough: in our test on one face of a metal, it went from 0.8 to 1.9 N/m with the mesh and the thickness.", "The cut breaks 11.1 Mg–In (3.01 Å), 11.1 Mg–Zr (3.06 Å), 11.1 Zn–In (3.06 Å) and 11.1 Zr–Zn (3.01 Å) bonds per nm², for the two new faces together.", "The slab's two sides differ, so its energy and stress are their means, and any pair of numbers is in the order of the terminations.", "The slab is bare and stoichiometric. A learned potential (PET-OMat) chose its cut and starting positions, from which r²SCAN relaxed it, with its middle held. A reconstruction may have been missed, and no other thickness was tried."], "values": {"mean_surface_energy_J_per_m2": 1.28, "work_function_eV": [3.27, 4.13], "mean_tensile_surface_stress_averaged_over_directions_N_per_m": 0.9, "outer_atoms_move_out_from_slab_middle_A": [{"Mg": 0.08, "Zn": -0.26}, {"Zr": -0.08, "In": 0.08}]}, "structure": {"cell": {"a": 4.175, "b": 4.326, "c": 4.336}, "sites": [["Mg", "1a", 0, 0, 0], ["Zr", "1g", 0, 0.5, 0.5], ["Zn", "1f", 0.5, 0.5, 0], ["In", "1d", 0.5, 0, 0.5]], "relaxed_in": "r²SCAN", "starting_structure": "a calculated one from the Alexandria database", "slab": {"atoms": 16, "thickness_A": 17.3, "surface_cell": {"a": 4.17, "b": 4.33, "gamma": 90.0}}}, "ground_state": {"method": "r²SCAN", "program": "dft", "energy_above_hull_meV_per_atom": 24, "magnetic_order": "none"}, "run_times": {"this_property": ["The learned potential PET-OMat, first guess at the structure, which DFT may not use (4 atoms): 8 s on 4 vCPUs (Intel Xeon).", "The learned potential PET-OMat, screening and relaxations of candidate slabs, 3 runs (at most 112 atoms): from 18 s (1 face) to 92 s (12 faces) on 16 vCPUs, summing to 2.3 min.", "r²SCAN relaxation in a fixed cell, 3 runs (16 atoms, 81 k-points, cell with vacuum, 4 steps): 20 to 40 s each on 16 vCPUs, summing to 81 s.", "r²SCAN single point, 3 runs (16 atoms, 169 k-points, cell with vacuum): 20 to 24 s each on 16 vCPUs (AMD EPYC), summing to 65 s.", "r²SCAN single point, 3 runs (4 atoms): from 18 s (2,535 k-points) to 22 s (2,704 k-points) on 4 vCPUs, summing to 59 s.", "Together these used 80 vCPU-minutes.", "These runs were for 3 cuts of its faces together."]}}